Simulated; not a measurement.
{"formula": "RhPd14Sb", "space_group": "Amm2", "property": "plasma frequency and Fermi velocity", "method": {"name": "r²SCAN", "program": "The DFT code and BoltzTraP2 26.3.1", "known_error": "In our tests on 28 metals, its plasma frequencies missed the measured ones by 13% in the median and were mostly too high, most of all in the magnets Fe and FeSn, at 1.7 and 2.6 times the measured."}, "notes": ["BoltzTraP2 interpolated the bands from 2778 irreducible k-points. The sums over the Fermi surface are at 300 K, without spin–orbit coupling. The plasma frequency is Drude's, unscreened. All electrons are taken to have one mean free path λ, which isn't calculated. Correlations that make electrons heavier are left out.", "These are the figures of the magnetic order that is given, and can change much with that order.", "The remaining notes are on the crystal's structure and ground state.", "The magnetic orders were compared without spin–orbit coupling, which is strong on Rh, and can change which is lowest.", "r²SCAN can give a metal moments that are too large, or that the real one lacks, and can choose the wrong order."], "values": {"plasma_frequency_eV": 3.21, "rms_fermi_velocity_1e5_m_per_s": 2.23, "resistivity_times_mean_free_path_1e-16_ohm_m2": 13.0, "lowest_plasma_frequency_eV": 2.53, "highest_plasma_frequency_eV": 3.52, "resistivity_times_mean_free_path_along_best_axis_1e-16_ohm_m2": 10.8, "resistivity_times_mean_free_path_along_worst_axis_1e-16_ohm_m2": 21.1, "spin_polarisation_of_current_percent": 8}, "structure": {"cell": {"a": 9.102, "b": 5.543, "c": 9.629}, "sites": [["Rh", "2a", 0, 0, 0], ["Pd", "2b", 0.5, 0, 0.1674], ["Pd", "2b", 0.5, 0, 0.6676], ["Pd", "4c", 0.2503, 0, 0.8356], ["Pd", "4c", 0.2512, 0, 0.3346], ["Pd", "4d", 0, 0.249, 0.752], ["Pd", "4e", 0.5, 0.2498, 0.9176], ["Pd", "8f", 0.2487, 0.2489, 0.0841], ["Sb", "2a", 0, 0, 0.5001]], "relaxed_in": "r²SCAN", "starting_structure": "a calculated one from the Alexandria database"}, "ground_state": {"method": "r²SCAN", "program": "dft", "energy_above_hull_meV_per_atom": 40, "magnetic_order": "ferromagnetic"}, "notes_on_the_results": {"notes": ["The plasma frequency is 3.52 eV along c, 3.48 along b and 2.53 along a, with a root mean square of 3.21.", "The resistivity times λ is 10.8 × 10⁻¹⁶ Ω m² along c, 11.1 along b and 21.1 along a, with a harmonic mean of 13.0.", "The mean plasma frequency is 2.36 eV for the majority spin and 2.17 eV for the minority spin, which add in squares. In these sums the two spins have 0.25 and 0.95 states per eV and atom, with root-mean-square velocities of 3.59 and 1.70 × 10⁵ m/s. With one relaxation time, the current's spin polarisation is 8%, in favour of the majority spin."]}, "run_times": {"this_property": ["r²SCAN single point with band energies, 27 runs (16 atoms, 1,008 k-points, spin-polarised): from 96 s (bands at 160 k-points) to 4.8 min (bands at 253 k-points) on 16 vCPUs, summing to 80 min.", "BoltzTraP2, band interpolation and Boltzmann transport, 5 runs (16 atoms): from 7 s (41 bands, 65 irreducible k-points) to 59 s (42 bands, 2,778 irreducible k-points) on 4 vCPUs, summing to 1.8 min.", "Together these used 21 vCPU-hours."]}}